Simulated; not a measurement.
{"series": "Displacing B, bonded to 3 N, in BN (hexagonal BN structure)", "what_changes": "the kick's direction (indexed in hexagonal axes)", "about": "These values are gathered from the members' own records, and the series may have further members that aren't given here. A pair of members is compared in the methods that have both. The methods disagree on it if two put it in opposite orders, each by more than any stated margin, and it's otherwise too close to tell if one is within that margin. Signs are counted likewise. A percentage is null where the mean size is within the margin. Agreement between methods doesn't show that they're right.", "quantities": [{"quantity": "the threshold displacement energy for any lasting damage, in eV", "methods_and_checks": ["Molecular dynamics in r²SCAN, in VASP, from rest, in cells of about 140 to 200 atoms. The damage may be among any of the crystal's elements, and not only the struck one. In crystals of this sort these thresholds haven't been checked against measurements. In oxides, the same method's least thresholds for O came out 60% and 72% under two measured ones."], "members": [{"member": "about 3° off [0 0 0 1], 88° from pointing at a bonded neighbour", "note": "The site that is emptied is one of N. This is the bulk crystal, in which the next layer stops an atom that would leave a monolayer.", "r²SCAN": 37.4}, {"member": "about 3° off [1 1 −2 0], 33° from pointing at a bonded neighbour", "note": "The site that is emptied is one of N. This is the bulk crystal, in which the next layer stops an atom that would leave a monolayer.", "r²SCAN": 77.5}, {"member": "about 3° off [1 0 −1 0], 59° from pointing at a bonded neighbour", "note": "The site that is emptied is one of N. This is the bulk crystal, in which the next layer stops an atom that would leave a monolayer.", "r²SCAN": 64.5}, {"member": "about 3° off [−1 0 1 0], 3° from pointing at a bonded neighbour", "note": "The site that is emptied is one of N. This is the bulk crystal, in which the next layer stops an atom that would leave a monolayer.", "r²SCAN": 37.4}, {"member": "random direction 1, along [−1 0.31 0.69 0.57], 47° from pointing at a bonded neighbour", "note": "This is the bulk crystal, in which the next layer stops an atom that would leave a monolayer.", "r²SCAN": 41.0}, {"member": "random direction 2, along [1 −0.49 −0.51 −0.02], 31° from pointing at a bonded neighbour", "note": "The site that is emptied is one of N. This is the bulk crystal, in which the next layer stops an atom that would leave a monolayer.", "r²SCAN": 64.5}, {"member": "random direction 3, along [0.82 0.18 −1 0.92], 69° from pointing at a bonded neighbour", "note": "This is the bulk crystal, in which the next layer stops an atom that would leave a monolayer.", "r²SCAN": 34.2}, {"member": "random direction 4, along [−0.46 −0.54 1 −0.4], 46° from pointing at a bonded neighbour", "note": "This is the bulk crystal, in which the next layer stops an atom that would leave a monolayer.", "r²SCAN": 23.7}, {"member": "random direction 5, along [0.37 −1 0.63 0.62], 58° from pointing at a bonded neighbour", "note": "This is the bulk crystal, in which the next layer stops an atom that would leave a monolayer.", "r²SCAN": 37.4}, {"member": "random direction 6, along [−0.54 −0.46 1 0.4], 43° from pointing at a bonded neighbour", "note": "This is the bulk crystal, in which the next layer stops an atom that would leave a monolayer. At 32.6 eV one of the 2 sites that count as empty has its own atom only 0.88 bonds away, so there may be one vacancy fewer.", "r²SCAN": 31.1}]}, {"quantity": "the threshold displacement energy for a vacancy and an interstitial, in eV", "methods_and_checks": ["Molecular dynamics in r²SCAN, in VASP, from rest, in cells of about 140 to 200 atoms. The damage may be among any of the crystal's elements, and not only the struck one. In crystals of this sort these thresholds haven't been checked against measurements. In oxides, the same method's least thresholds for O came out 60% and 72% under two measured ones."], "members": [{"member": "about 3° off [0 0 0 1], 88° from pointing at a bonded neighbour", "note": "The site that is emptied is one of N. This is the bulk crystal, in which the next layer stops an atom that would leave a monolayer.", "r²SCAN": 37.4}, {"member": "about 3° off [1 1 −2 0], 33° from pointing at a bonded neighbour", "note": "The site that is emptied is one of N. This is the bulk crystal, in which the next layer stops an atom that would leave a monolayer.", "r²SCAN": 77.5}, {"member": "about 3° off [1 0 −1 0], 59° from pointing at a bonded neighbour", "note": "The site that is emptied is one of N. This is the bulk crystal, in which the next layer stops an atom that would leave a monolayer.", "r²SCAN": 64.5}, {"member": "about 3° off [−1 0 1 0], 3° from pointing at a bonded neighbour", "note": "The site that is emptied is one of N. This is the bulk crystal, in which the next layer stops an atom that would leave a monolayer.", "r²SCAN": 37.4}, {"member": "random direction 1, along [−1 0.31 0.69 0.57], 47° from pointing at a bonded neighbour", "note": "This is the bulk crystal, in which the next layer stops an atom that would leave a monolayer.", "r²SCAN": 41.0}, {"member": "random direction 2, along [1 −0.49 −0.51 −0.02], 31° from pointing at a bonded neighbour", "note": "The site that is emptied is one of N. This is the bulk crystal, in which the next layer stops an atom that would leave a monolayer.", "r²SCAN": 64.5}, {"member": "random direction 3, along [0.82 0.18 −1 0.92], 69° from pointing at a bonded neighbour", "note": "This is the bulk crystal, in which the next layer stops an atom that would leave a monolayer.", "r²SCAN": 34.2}, {"member": "random direction 4, along [−0.46 −0.54 1 −0.4], 46° from pointing at a bonded neighbour", "note": "This is the bulk crystal, in which the next layer stops an atom that would leave a monolayer.", "r²SCAN": 23.7}, {"member": "random direction 5, along [0.37 −1 0.63 0.62], 58° from pointing at a bonded neighbour", "note": "This is the bulk crystal, in which the next layer stops an atom that would leave a monolayer.", "r²SCAN": 37.4}, {"member": "random direction 6, along [−0.54 −0.46 1 0.4], 43° from pointing at a bonded neighbour", "note": "This is the bulk crystal, in which the next layer stops an atom that would leave a monolayer. At 32.6 eV one of the 2 sites that count as empty has its own atom only 0.88 bonds away, so there may be one vacancy fewer.", "r²SCAN": 31.1}]}, {"quantity": "the energy stored in the relaxed damage that the weakest damaging kick leaves, in eV", "methods_and_checks": ["Single points in VASP, without spin, on the damage that r²SCAN's molecular dynamics left, relaxed in r²SCAN. The members' damage may be of different kinds. These energies haven't been checked against measurements."], "members": [{"member": "about 3° off [0 0 0 1], 88° from pointing at a bonded neighbour", "note": "The site that is emptied is one of N. This is the bulk crystal, in which the next layer stops an atom that would leave a monolayer.", "r²SCAN": 9.33, "PBEsol": 8.77, "RPBE": 8.89, "HSE06": 9.41}, {"member": "about 3° off [1 1 −2 0], 33° from pointing at a bonded neighbour", "note": "The site that is emptied is one of N. This is the bulk crystal, in which the next layer stops an atom that would leave a monolayer.", "r²SCAN": 11.16, "PBEsol": 10.46, "RPBE": 10.66, "HSE06": 11.33}, {"member": "about 3° off [1 0 −1 0], 59° from pointing at a bonded neighbour", "note": "The site that is emptied is one of N. This is the bulk crystal, in which the next layer stops an atom that would leave a monolayer.", "r²SCAN": 9.34, "PBEsol": 8.78, "RPBE": 8.9, "HSE06": 9.43}, {"member": "about 3° off [−1 0 1 0], 3° from pointing at a bonded neighbour", "note": "The site that is emptied is one of N. This is the bulk crystal, in which the next layer stops an atom that would leave a monolayer.", "r²SCAN": 9.31, "PBEsol": 8.75, "RPBE": 8.87, "HSE06": 9.4}, {"member": "random direction 1, along [−1 0.31 0.69 0.57], 47° from pointing at a bonded neighbour", "note": "This is the bulk crystal, in which the next layer stops an atom that would leave a monolayer.", "r²SCAN": 18.34, "PBEsol": 17.31, "RPBE": 17.28, "HSE06": 19.01}, {"member": "random direction 2, along [1 −0.49 −0.51 −0.02], 31° from pointing at a bonded neighbour", "note": "The site that is emptied is one of N. This is the bulk crystal, in which the next layer stops an atom that would leave a monolayer.", "r²SCAN": 14.57, "PBEsol": 13.68, "RPBE": 13.79, "HSE06": 14.62}, {"member": "random direction 3, along [0.82 0.18 −1 0.92], 69° from pointing at a bonded neighbour", "note": "This is the bulk crystal, in which the next layer stops an atom that would leave a monolayer.", "r²SCAN": 15.69, "PBEsol": 15.0, "RPBE": 14.96, "HSE06": 16.9}, {"member": "random direction 4, along [−0.46 −0.54 1 −0.4], 46° from pointing at a bonded neighbour", "note": "This is the bulk crystal, in which the next layer stops an atom that would leave a monolayer.", "r²SCAN": 13.16, "PBEsol": 11.99, "RPBE": 12.44, "HSE06": 13.16}, {"member": "random direction 5, along [0.37 −1 0.63 0.62], 58° from pointing at a bonded neighbour", "note": "This is the bulk crystal, in which the next layer stops an atom that would leave a monolayer.", "r²SCAN": 15.92, "PBEsol": 15.19, "RPBE": 15.18, "HSE06": 17.1}, {"member": "random direction 6, along [−0.54 −0.46 1 0.4], 43° from pointing at a bonded neighbour", "note": "This is the bulk crystal, in which the next layer stops an atom that would leave a monolayer. At 32.6 eV one of the 2 sites that count as empty has its own atom only 0.88 bonds away, so there may be one vacancy fewer.", "r²SCAN": 14.42, "PBEsol": 13.54, "RPBE": 13.59, "HSE06": 15.19}], "agreement": {"margin": 0.2, "all methods": {"on_each_member's_sign": {"agree": 10, "disagree": 0}, "on_each_pair's_order": {"agree": 40, "disagree": 0, "too_close_to_tell": 5}}, "PBEsol against r²SCAN": {"on_each_member's_sign": {"agree": 10, "disagree": 0}, "on_each_pair's_order": {"agree": 40, "disagree": 0, "too_close_to_tell": 5}, "mean_difference": -0.777, "mean_absolute_difference_as_percent_of_the_mean_size": 5.9, "mean_absolute_difference_in_changes_between_members_as_percent_of_their_mean_size": 6.5}, "RPBE against r²SCAN": {"on_each_member's_sign": {"agree": 10, "disagree": 0}, "on_each_pair's_order": {"agree": 41, "disagree": 0, "too_close_to_tell": 4}, "mean_difference": -0.668, "mean_absolute_difference_as_percent_of_the_mean_size": 5.1, "mean_absolute_difference_in_changes_between_members_as_percent_of_their_mean_size": 6.3}, "HSE06 against r²SCAN": {"on_each_member's_sign": {"agree": 10, "disagree": 0}, "on_each_pair's_order": {"agree": 40, "disagree": 0, "too_close_to_tell": 5}, "mean_difference": 0.431, "mean_absolute_difference_as_percent_of_the_mean_size": 3.3, "mean_absolute_difference_in_changes_between_members_as_percent_of_their_mean_size": 14.1}}}]}